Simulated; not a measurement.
{"series": "Loss of F from SnFₙ as a radical, in the gas", "what_changes": "the number of ligands, n", "about": "These values are gathered from the members' own records, and the series may have further members that aren't given here. A pair of members is compared in the methods that have both. The methods disagree on it if two put it in opposite orders, each by more than any stated margin, and it's otherwise too close to tell if one is within that margin. Signs are counted likewise. A percentage is null where the mean size is within the margin. Agreement between methods doesn't show that they're right.", "quantities": [{"quantity": "the reaction's enthalpy at 298 K, in kJ/mol", "methods_and_checks": ["Single points, in Gaussian bases, on PBE0-D3(BJ) structures, with shared vibrational and spin–orbit terms. CCSD(T) is in a triple-zeta basis, with MP2's correction to quadruple zeta. A member may never have been made. The check that follows covers only the members that are marked as within it. On 36 measured main-group bond enthalpies (nearly all to H, halogens or alkyls, and none of them to Ga or In), ωB97M-V is off by a mean of 10 kJ/mol (3.1%), and passes the marks that were set beforehand."], "members": [{"member": "SnF4", "note": "It's within the check.", "ωB97M-V": 442.3, "PBE0-D3(BJ)": 429.2, "r²SCAN-D4": 437.6, "ωB97M(2)": 446.4, "CCSD(T)": 450.0}, {"member": "SnF3", "note": "It's within the check.", "ωB97M-V": 254.4, "PBE0-D3(BJ)": 254.0, "r²SCAN-D4": 275.3, "ωB97M(2)": 250.4, "CCSD(T)": 240.9}, {"member": "SnF2", "note": "It's within the check. SnF has a degenerate ground state, whose spin–orbit lowering (about 13 kJ/mol to first order) is treated only roughly, and may be missed in part or wholly. Every method shares that error.", "ωB97M-V": 505.4, "PBE0-D3(BJ)": 494.5, "r²SCAN-D4": 509.6, "ωB97M(2)": 507.8, "CCSD(T)": 503.4}, {"member": "SnF", "note": "It's within the check. SnF has a degenerate ground state, whose spin–orbit lowering (about 13 kJ/mol to first order) is treated only roughly, and may be missed in part or wholly. Every method shares that error. Sn has a degenerate ground state, whose spin–orbit lowering (about 31 kJ/mol to first order) is treated only roughly, and may be missed in part or wholly. Every method shares that error.", "ωB97M-V": 465.8, "PBE0-D3(BJ)": 455.9, "r²SCAN-D4": 471.3, "ωB97M(2)": 464.6, "CCSD(T)": 457.5}], "agreement": {"margin": 4.0, "all methods": {"on_each_member's_sign": {"agree": 4, "disagree": 0}, "on_each_pair's_order": {"agree": 6, "disagree": 0}}, "PBE0-D3(BJ) against ωB97M-V": {"on_each_member's_sign": {"agree": 4, "disagree": 0}, "on_each_pair's_order": {"agree": 6, "disagree": 0}, "mean_difference": -8.58, "mean_absolute_difference_as_percent_of_the_mean_size": 2.1, "mean_absolute_difference_in_changes_between_members_as_percent_of_their_mean_size": 5.0}, "r²SCAN-D4 against ωB97M-V": {"on_each_member's_sign": {"agree": 4, "disagree": 0}, "on_each_pair's_order": {"agree": 6, "disagree": 0}, "mean_difference": 6.48, "mean_absolute_difference_as_percent_of_the_mean_size": 2.1, "mean_absolute_difference_in_changes_between_members_as_percent_of_their_mean_size": 10.1}, "ωB97M(2) against ωB97M-V": {"on_each_member's_sign": {"agree": 4, "disagree": 0}, "on_each_pair's_order": {"agree": 6, "disagree": 0}, "mean_difference": 0.325, "mean_absolute_difference_as_percent_of_the_mean_size": 0.7, "mean_absolute_difference_in_changes_between_members_as_percent_of_their_mean_size": 3.6}, "CCSD(T) against ωB97M-V": {"on_each_member's_sign": {"agree": 4, "disagree": 0}, "on_each_pair's_order": {"agree": 6, "disagree": 0}, "mean_difference": -4.03, "mean_absolute_difference_as_percent_of_the_mean_size": 1.9, "mean_absolute_difference_in_changes_between_members_as_percent_of_their_mean_size": 9.0}}}, {"quantity": "the length of the bond that breaks, in Å", "methods_and_checks": ["Relaxed in PBE0-D3(BJ), in the DFT code. On 33 measured gas-phase bond lengths, PBE0-D3(BJ) is off by a mean of 0.009 Å (0.5%), and passes the marks that were set beforehand."], "members": [{"member": "SnF4", "PBE0-D3(BJ)": 1.879}, {"member": "SnF3", "PBE0-D3(BJ)": 1.909}, {"member": "SnF2", "PBE0-D3(BJ)": 1.934}, {"member": "SnF", "PBE0-D3(BJ)": 1.949}]}]}